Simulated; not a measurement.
{"property": "core-level binding energies and their shifts (XPS)", "surface": "bare Cu(111)", "species": "What this step leaves on the surface.", "step": "Dissociative adsorption, on bare Cu(111): N₂H₄ dissociates at a bond to H", "equation": "N₂H₄ → NHNH₂* + H*", "notation": "A star marks what is bound to the surface.", "molecules": ["N₂H₄, hydrazine"], "structure_from": "r²SCAN+rVV10 in our DFT code relaxed it, after a search with a learned potential. In that functional the step's energy is -1.05 eV, where a negative one is downhill. That doesn't show that the step occurs, and the product may have lower forms.", "series": ["Core levels after a step on several surfaces: N₂H₄ dissociates at a bond to H, changing the surface", "Core levels after a step on bare Cu(111): HY dissociates at a bond to H, changing the molecule HY"], "slab": "The slab was cut from the bulk crystal, with 4 atomic layers. The lowest 2 are held at the bulk's places. Here its cell has 64 Cu, 2 N and 4 H in all, on 0.88 nm², which makes 1.14 of the added species per nm².", "definition": "A binding energy is the energy that takes one electron out of that atom's core shell, with the other electrons relaxed and the nuclei held, as in the main line of an X-ray photoelectron spectrum (XPS). It counts from the Fermi level. For a shift from a gas, the clean face's work function is added. A shift is this line less the other, so that a positive one is a higher binding energy. Its initial-state part is the change in the depth of the shell's Kohn–Sham level without a hole, and its final-state part is the rest, which is negative where the hole is better screened. Satellites, multiplets and vibrations are left out.", "method": "Plane-wave PAW DFT in VASP 6.6.1, in r²SCAN, RPBE and PBEsol, all on that one structure, with a cutoff of 450 eV, real-space projectors, Gaussian smearing of 0.15 eV, a shifted 4×4 mesh, and the Coulomb kernel cut off across the vacuum. The PAW files are Cu, N_GW and H. Each energy is the difference of two self-consistent total energies, with and without the hole (ΔSCF). The hole is spherical and has no spin, and the rest of the core is frozen. The runs have no spin. The electron goes to the Fermi level. Our own classical correction, for a charge and its mirror image with the calculated dipole, takes out the repulsion of the hole's periodic images. Charges are Bader's, from critic2, and count the hole's own. They're only a rough guide to a shift, since a hole makes its atom's basin swell, and the border between two atoms of one element moves easily. So a species' gain of Bader electrons overstates what the hole draws from the slab, most of all where its atom is bonded to the surface. A bond here is a distance within about 0.4 Å of the sum of two covalent radii.", "scale": "The calculation gives only differences, so each functional is made to match one measured line of each element, which no shift depends on: N 1s at 405.52 eV in NH3 gas (as given by Jana and Herbert, 2023); Cu 2p3/2 at 932.7 eV from the Fermi level in copper (as given by the X-Ray Data Booklet).", "known_errors": "Our lab check was on faces of metals, clean and with atoms or small molecules. r²SCAN missed 19 measured shifts of the substrate's own top atoms by 0.07 eV on average, or 20% of their mean size (RPBE by 0.06 eV and PBEsol by 0.06 eV), and by 0.1 at most, and had the right sign in 15 of the 15 of 0.2 eV or more. It missed 34 binding energies by 0.20 eV on average, or 0.05% (RPBE by 0.26 eV and PBEsol by 0.27 eV), and by 0.7 at most. In a change of those from one species or surface to another it missed by 0.29 eV, or 23% of the changes' mean size. That met our own marks. On the molecules by which we chose the PAW files, r²SCAN's shifts differed on average from those of all-electron PySCF, whose whole core relaxes, by 0.04 eV for N (1%; 8 molecules; 0.02 eV in the final-state part alone) and 0.09 eV for Cu (16%; 3 molecules; 0.10 eV in the final-state part alone). In tests on Al, Cu or Ru, a line moved by 0.02 eV on average and 0.07 at most with the holes twice as far apart, at the same coverage (6 holes, in PBEsol); by 0.01 eV on average and 0.02 at most with a finer k-mesh (6 holes, in PBEsol); by 0.04 eV on average and 0.14 at most with a cutoff of 600 eV and exact projectors (6 holes, in r²SCAN). At the top of a tall species the holes' distance moved one by 0.11 eV. No thicker slab of a metal was tested. No shift of a surface species from a free molecule was checked against measurements, and such a one also has the error of the face's vacuum level. The lines are for this coverage, and include the field of the species in the other cells. In three PBEsol tests outside metals, a quarter of the coverage moved a line by 0.14 to 0.37 eV, or 14 to 27% of the species' change to the vacuum level. A line also depends on its structure: bonds 0.02 Å shorter moved one molecule's Hf 4f by 0.22 eV.", "substrate": {"about": "Its own lines are of a hole in a supercell of 64 atoms of the bulk crystal, at the slab's calculated lattice. The scales' crystals have lattices of their own, so even a pure metal's line can differ a little from the one that sets its scale.", "binding_energy_eV": {"Cu 2p3/2": {"r²SCAN": 932.8, "RPBE": 932.81, "PBEsol": 932.81}}, "clean_face's_work_function_eV": {"r²SCAN": 4.85, "RPBE": 4.61, "PBEsol": 4.92}, "work_function_with_the_species_in_r²SCAN_eV": 3.82}, "lines": [{"line": "N 1s", "atom": "N1", "which_is": "N in H3N2, bonded to H and N, and to 2 Cu of the surface", "atoms_like_it_with_itself": 1, "bond_lengths_ang": {"H": [1.02], "N": [1.45], "surface Cu": [1.95, 2.01]}, "height_over_the_clean_face's_outermost_heavy_atom_ang": 1.6, "binding_energy_eV": {"r²SCAN": 398.59, "RPBE": 398.64, "PBEsol": 398.77}, "shifts": [{"from": "free N2H4's N bonded to 2 H and N", "eV": {"r²SCAN": -2.52, "RPBE": -2.68, "PBEsol": -2.31}, "initial-state_part_in_r²SCAN_eV": 1.54, "final-state_part_in_r²SCAN_eV": -4.06}], "in_r²SCAN": {"bader_charge_without_and_with_the_hole_e": [-0.83, -0.85], "species'_gain_of_bader_electrons_with_the_hole": 0.57, "correction_for_the_hole's_images_already_included_eV": -0.01}}, {"line": "N 1s", "atom": "N2", "which_is": "N in H3N2, bonded to 2 H and N, and to Cu of the surface", "atoms_like_it_with_itself": 1, "bond_lengths_ang": {"H": [1.02, 1.02], "N": [1.45], "surface Cu": [2.05]}, "height_over_the_clean_face's_outermost_heavy_atom_ang": 2.0, "binding_energy_eV": {"r²SCAN": 400.22, "RPBE": 400.23, "PBEsol": 400.26}, "shifts": [{"from": "free N2H4's N bonded to 2 H and N", "eV": {"r²SCAN": -0.88, "RPBE": -1.08, "PBEsol": -0.82}, "initial-state_part_in_r²SCAN_eV": 2.58, "final-state_part_in_r²SCAN_eV": -3.46}], "in_r²SCAN": {"bader_charge_without_and_with_the_hole_e": [-0.82, -0.99], "species'_gain_of_bader_electrons_with_the_hole": 0.54, "correction_for_the_hole's_images_already_included_eV": -0.02}}, {"line": "Cu 2p3/2", "atom": "Cu3", "which_is": "surface Cu bonded to H and 9 Cu, and to N of the species", "atoms_like_it_with_itself": 1, "bond_lengths_ang": {"H": [1.8], "Cu": "2.49 to 2.71", "species N": [2.01]}, "height_over_the_clean_face's_outermost_heavy_atom_ang": 0.2, "binding_energy_eV": {"r²SCAN": 932.56, "RPBE": 932.59, "PBEsol": 932.62}, "shifts": [{"from": "the substrate's own line", "eV": {"r²SCAN": -0.25, "RPBE": -0.22, "PBEsol": -0.19}, "initial-state_part_in_r²SCAN_eV": -0.09, "final-state_part_in_r²SCAN_eV": -0.16}], "in_r²SCAN": {"bader_charge_without_and_with_the_hole_e": [0.26, 0.76], "correction_for_the_hole's_images_already_included_eV": 0.0}}, {"line": "Cu 2p3/2", "atom": "Cu4", "which_is": "surface Cu bonded to H and 9 Cu", "atoms_like_it_with_itself": 2, "bond_lengths_ang": {"H": [1.7], "Cu": "2.48 to 2.59"}, "height_over_the_clean_face's_outermost_heavy_atom_ang": 0.0, "binding_energy_eV": {"r²SCAN": 932.75, "RPBE": 932.76, "PBEsol": 932.76}, "shifts": [{"from": "the substrate's own line", "eV": {"r²SCAN": -0.06, "RPBE": -0.05, "PBEsol": -0.05}, "initial-state_part_in_r²SCAN_eV": -0.12, "final-state_part_in_r²SCAN_eV": 0.06}], "in_r²SCAN": {"bader_charge_without_and_with_the_hole_e": [0.06, 0.54], "correction_for_the_hole's_images_already_included_eV": 0.0}}, {"line": "Cu 2p3/2", "atom": "Cu5", "which_is": "surface Cu bonded to 9 Cu, and to N of the species", "atoms_like_it_with_itself": 2, "bond_lengths_ang": {"Cu": "2.45 to 2.71", "species N": [2.05]}, "height_over_the_clean_face's_outermost_heavy_atom_ang": 0.1, "binding_energy_eV": {"r²SCAN": 932.54, "RPBE": 932.56, "PBEsol": 932.57}, "shifts": [{"from": "the substrate's own line", "eV": {"r²SCAN": -0.26, "RPBE": -0.26, "PBEsol": -0.24}, "initial-state_part_in_r²SCAN_eV": -0.24, "final-state_part_in_r²SCAN_eV": -0.02}], "in_r²SCAN": {"bader_charge_without_and_with_the_hole_e": [0.17, 0.67], "range_of_the_like_atoms'_initial-state_shifts_from_this_one_eV": [0.0, 0.12], "correction_for_the_hole's_images_already_included_eV": 0.0}}], "agreement_of_the_functionals": {"shifts_whose_sign_they_agree_on": 4, "shifts_whose_sign_they_disagree_on": 0, "other_shifts_within_0.1_eV_of_zero_in_one_or_more": 1, "their_mean_span": "0.14 eV, or 18% of the shifts' mean size"}, "clean_face's_top_atoms'_binding_energies_in_r²SCAN_eV": ["Cu bonded to 9 Cu, 0.0 Å deep: 932.48", "Cu bonded to 12 Cu, 2.0 Å deep: 932.77"], "structure": {"about": "In Å, with z along the outward normal. The atoms with lines are numbered, and the rest of the species and the slab's nearest atoms follow.", "cell_ang": [[10.07, 0.0, 0.0], [-5.035, 8.721, 0.0], [0.0, 0.0, 19.0]], "atoms": ["N1 0.00 0.00 0.00", "N2 -0.07 -1.39 0.39", "Cu3 -1.39 0.26 -1.43", "Cu4 -2.66 -2.00 -1.58", "Cu5 -0.08 -2.11 -1.53", "H 0.00 0.60 0.82", "H -0.93 -1.58 0.91", "H 0.73 -1.66 0.96", "H -2.74 -0.61 -0.61", "Cu 1.21 0.25 -1.51", "Cu 1.18 -4.21 -1.61", "Cu -1.38 -4.20 -1.61", "Cu -0.10 -3.43 -3.61", "Cu -3.88 -4.16 -1.59", "Cu -2.61 -3.43 -3.62", "Cu -2.63 2.41 -1.61", "Cu -5.15 -2.00 -1.60", "Cu -3.89 0.19 -1.55", "Cu -3.88 -1.26 -3.65", "Cu -1.34 -1.26 -3.59", "Cu 2.45 -2.00 -1.63", "Cu 1.15 -1.26 -3.59", "Cu -0.10 2.44 -1.63", "Cu -2.59 0.90 -3.60", "Cu -0.11 0.90 -3.59", "Cu -5.13 -3.44 -3.63", "Cu 2.42 -3.45 -3.63"]}, "run_times": ["the ground state of a slab in VASP, in PBEsol and then RPBE and then r²SCAN (70 atoms): 2,375 s on 16 vCPUs (AMD EPYC).", "a core hole of a slab in VASP, in PBEsol and then RPBE and then r²SCAN, 5 runs (70 atoms): 1,161 to 2,031 s each on 16 vCPUs (AMD EPYC, Intel Xeon)."]}